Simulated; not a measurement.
{"formula": "BaAuScTe2Se", "space_group": "Cmcm", "property": "electric field gradients and quadrupole couplings", "method": {"name": "r²SCAN+rVV10", "program": "dft", "known_error": "These runs use's own PAW data, which differ from the ground state's."}, "notes": ["The gradients are for atoms at rest. Vzz is the tensor's principal value of largest size. A coupling is the size of eQVzz/h, for the isotope's tabulated quadrupole moment Q (Stone, IAEA, INDC(NDS)-0833, 2021).", "Spin–orbit coupling is left out, which can move the gradients at and beside Au and Te. In our tests it moved some heavy elements' by next to nothing, and Bi's in Bi₂Se₃ by over half.", "The remaining notes are on the crystal's structure and ground state.", "Without spin–orbit coupling, a narrow gap in r²SCAN+rVV10 of a compound of Sb, Te, Hg or Tl can be too wide as well as too narrow.", "With spin–orbit coupling a gap in r²SCAN+rVV10 is usually too narrow, so it needn't be nearer the real one than the gap without."], "caution": "Some of these results are doubtful; see the notes after them.", "values": {"sites": {"Ba": {"Vzz_1e21_V_per_m2": 1.34, "asymmetry": 0.17, "isotope": "137Ba", "quadrupole_coupling_size_MHz": 7.65, "highest_NQR_line_MHz": 3.84}, "Au": {"Vzz_1e21_V_per_m2": -3.17, "asymmetry": 0.35, "Vzz_axis": "along c", "isotope": "197Au", "quadrupole_coupling_size_MHz": 41.9, "highest_NQR_line_MHz": 21.4}, "Sc": {"Vzz_1e21_V_per_m2": 1.75, "asymmetry": 0.42, "isotope": "45Sc", "quadrupole_coupling_size_MHz": 9.29, "highest_NQR_line_MHz": 1.96}, "Te": {"Vzz_1e21_V_per_m2": 19.8, "asymmetry": 0.27}, "Se": {"Vzz_1e21_V_per_m2": -7.74, "asymmetry": 0.96}}}, "structure": {"cell": {"a": 4.304, "b": 14.514, "c": 10.797}, "sites": [["Ba", "4c", 0, 0.2558, 0.25], ["Au", "4c", 0, 0.5339, 0.25], ["Sc", "4a", 0, 0, 0], ["Te", "8f", 0, 0.3625, 0.5425], ["Se", "4c", 0, 0.9284, 0.25]], "relaxed_in": "r²SCAN+rVV10", "starting_structure": "a calculated one from the Open Quantum Materials Database"}, "ground_state": {"method": "r²SCAN+rVV10", "program": "dft", "energy_above_hull_meV_per_atom": 84, "magnetic_order": "none"}, "notes_on_the_results": {"notes": ["By Löwdin's projections in the DFT code, Au's d orbitals hold 9.75 electrons, and dxy + dx²−y² − (dxz + dyz)/2 − dz² is +0.01, with z along the axis of Vzz. These counts move charge from anions to cations, so they compare only between sites with like neighbours, and to about 0.03 electron. A positive imbalance makes Vzz more positive, but uneven p orbitals, which aren't counted, often outweigh it.", "The gradient at Au is less sure than the known error says. Those of linear gold(I) were 11 to 38% too small, and those of square-planar gold(III) up to 1.9 mm/s off, most of all where the measured one is near zero.", "Where the asymmetry is near 1, Vzz's sign and axis say little."]}, "run_times": {"this_property": ["r²SCAN+rVV10 single point with electric field gradients (12 atoms, 120 k-points): 46 s on 4 vCPUs (Intel Xeon).", "r²SCAN+rVV10 single point (12 atoms, 120 k-points): 39 s on 4 vCPUs (AMD EPYC).", "Together these used 5.7 vCPU-minutes."]}}